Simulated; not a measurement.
{"formula": "CuMg2GaS4", "space_group": "I-42m", "property": "large polarons", "method": {"name": "r²SCAN, by Fröhlich's model and Feynman's solution of it, from the band masses, the Born charges and the vibrations at Γ", "program": "dft", "known_error": "In our tests on six simple semiconductors and halides, the electrons' coupling lay within 20% of the value that follows from measurements in five (listed by Devreese, arXiv:cond-mat/0004497) and was half of it in CuCl (whose measured phonon we took from memory), and holes, edges of d or f bands and compounds of Pb, Bi or Po weren't tested."}, "notes": ["Masses are in electron masses, at the polar phonons' energy from each band edge, and α is the Fröhlich coupling. The model leaves out short-range forces, which can trap a carrier whatever its α.", "The remaining notes are on the crystal's structure and ground state.", "r²SCAN puts Cu's and Ag's filled d levels too high, so such a compound's gap is typically 0.6 to 1.1 eV too narrow, and can close."], "caution": "Some of these results are doubtful; see the notes after them.", "structure": {"cell": {"a": 5.494, "c": 10.919}, "sites": [["Cu", "2a", 0, 0, 0], ["Mg", "4d", 0, 0.5, 0.25], ["Ga", "2b", 0, 0, 0.5], ["S", "8i", 0.2464, 0.2464, 0.384]], "relaxed_in": "r²SCAN", "starting_structure": "a calculated one, made by putting other elements into a structure from the Materials Project or the Crystallography Open Database and relaxing it with the learned potential PET-OMat"}, "values": {"electron_frohlich_coupling": 0.513, "electron_polaron_binding_meV": 25, "electron_polaron_mass_m_e": 0.28, "hole_frohlich_coupling": 1.61, "hole_polaron_binding_meV": 78, "hole_polaron_mass_m_e": 3.8, "mean_longitudinal_polar_phonon_meV": 48}, "ground_state": {"method": "r²SCAN", "program": "dft", "energy_above_hull_meV_per_atom": 38, "magnetic_order": "none"}, "notes_on_the_results": {"notes": ["ε∞ is 5.21 and ε₀ is 7.62, and 1/ε∞ − 1/ε₀, as a mean over directions, is 0.0607. The longitudinal polar modes that screen most lie between 40 and 52 meV.", "Electrons, at Γ: the conductivity mass is 0.25, and α uses ⟨√m⟩² = 0.25. Summed over the polar modes, α is 0.51, and with a mean phonon of 48 meV the length √(ħ/2mω) is 18.0 Å. The polaron is bound by 24.6 meV, and its mass is 0.28.", "Holes, at Γ: the conductivity mass is 2.8, and α uses ⟨√m⟩² = 2.5. Summed over the polar modes, α is 1.61, and with a mean phonon of 48 meV the length √(ħ/2mω) is 5.7 Å. The polaron is bound by 78.2 meV, and its mass is 3.8. By direction and band, the masses run from about 0.68 to 6.1 or more, so one mass stands for them only roughly. So heavy a carrier, with so short a length, may really be a small polaron, which this model doesn't describe.", "Each band within 0.12 eV of an edge is calculated out to 0.4 Å⁻¹ from it, and interpolated smoothly between the calculated directions. The conductivity mass is from the carriers' mean squared speed in those bands, by Boltzmann's weights. Their kT is set to two fifths of the phonons' energy, so that a parabolic band's current would be carried at that energy.", "For the coupling and the range of masses, a band is taken as a parabola in each direction, which understates α and the polaron's mass where it flattens further out. Where it doesn't reach the phonons' energy, the parabola is fitted where it comes nearest to that, and is rough. In the coupling, a split-off band counts by its Boltzmann factor at 300 K, or is left out if it's over 0.04 eV away and flat in some direction. A polaron's mass is the conductivity mass times the factor that Feynman's whole solution gives for the ellipsoid that best fits its band."]}, "run_times": {"this_property": ["r²SCAN DFPT Γ-point phonons, permittivity and Born charges with their ground state (8 atoms, 5×5×5 k-mesh, further k-points of its own for the field's response): 28 s on 16 vCPUs (AMD EPYC).", "r²SCAN single point with band energies, 4 runs (8 atoms, 75 k-points): from 7 s (bands at 10 k-points) to 26 s (bands at 169 k-points) on 4 vCPUs, summing to 51 s.", "Together these used 11 vCPU-minutes."]}}